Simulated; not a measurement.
{"formula": "TlS", "space_group": "I4/mcm", "property": "the gap and the moments in a hybrid functional", "method": {"name": "a hybrid functional, starting from the crystal as relaxed in r²SCAN+rVV10", "program": "dft", "settings": {"hybrid": "PBE0"}, "run_in": "PBE0", "as_run": ["The DFT code calculated the crystal as relaxed in r²SCAN+rVV10, with no atom moved, in PBE0, which has 25% exact exchange at every range, with the rest of exchange and correlation from PBE."], "in_general": "Bands and any moments are made self-consistent in the hybrid from the ground state's magnetic order, with atoms held and without spin–orbit coupling. The less a crystal screens, the more exact exchange it needs. In our tests against 125 nonmagnetic solids' measured gaps, HSE06 was mostly nearer where PBE0 gave under 5 eV, which averaged 0.5 too wide. PBE0 was nearer above. Beyond 6.5 eV both fell short. The DFT code gives the levels and the moments, and our own scripts find the band edges among them.", "caveats": ["Spin–orbit coupling, which is left out, may narrow this gap. In our tests on 202 insulators with thallium, pooled over methods from PBE and r²SCAN to hybrids and G₀W₀, it took 0.15 eV off the gap in the median, and up to 1.0."]}, "notes": ["The DFT code calculated the crystal as relaxed in r²SCAN+rVV10, with no atom moved, in PBE0, which has 25% exact exchange at every range, with the rest of exchange and correlation from PBE."], "values": {"band_gap_by_PBE0_in_eV": 1.71}, "structure": {"cell": {"a": 7.761, "c": 6.855}, "sites": [["Tl", "4a", 0, 0, 0.25], ["Tl", "4b", 0, 0.5, 0.25], ["S", "8h", 0.1745, 0.6745, 0]], "relaxed_in": "r²SCAN+rVV10", "starting_structure": "a measured one from the Crystallography Open Database"}, "notes_on_the_results": {"notes": ["Band gap (PBE0): 1.71 eV, indirect, from the zone-boundary point k = (1, 0, 0) to a point near k = (0.5, 0.5, 0.26). The least direct gap is 2.11 eV, at the zone-boundary point k = (1, 0, 0). Spin–orbit coupling, which is left out, may narrow this gap. In our tests on 202 insulators with thallium, pooled over methods from PBE and r²SCAN to hybrids and G₀W₀, it took 0.15 eV off the gap in the median, and up to 1.0. r²SCAN+rVV10's own gap is 0.60 eV, and its least direct gap is 1.18 eV. Here k is in the reciprocal axes of the conventional cell."]}, "run_times": {"this_calculation": ["PBE0 single point (8 atoms, 5×5×5 k-mesh): 20 s on 16 vCPUs (AMD EPYC).", "PBE0 single point with band energies (8 atoms, 5×5×5 k-mesh, bands at 5 k-points): 47 s on 16 vCPUs (AMD EPYC).", "Together these used 18 vCPU-minutes."]}}